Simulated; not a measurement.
{"material": "Hf0.5Zr0.5O2 with La on 9.38% of the cation sites and P on 9.38% of the cation sites, stress-free", "wanted": "its permittivity, stiffness and piezoelectric constants", "series": ["Hf0.5Zr0.5O2 with 3 X on cation sites and 3 P on cation sites, in a cell of 32 formula units, stress-free: the element X changes", "Hf0.5Zr0.5O2 with n La on cation sites and n P on cation sites, in a cell of 32 formula units, stress-free: the number n changes", "Fluorite oxides with 3 La on cation sites and 3 P on cation sites, in a cell of 32 formula units, stress-free: the host changes"], "method": "Plane-wave PAW DFT in our DFT code, at 0 K, in a neutral periodic cell of 32 formula units, Hf13Zr13La3P3O64, with a smooth cutoff centred at 570 eV (510 in HSE06). Structures were searched with the learned potential PET-MAD, and relaxed on the forces of r²SCAN+rVV10. The cations are in one fixed quasi-random arrangement. The search for the tetragonal phase leans against forms in which Hf and Zr lose their eighth bond, so such a form can lie lower. The cell's edges are relaxed and its angles held, but for the monoclinic one. Values in r²SCAN, PBEsol, LDA and HSE06 are each relaxed again in that functional, on its own lattice. Gaps are between the last filled and the first empty level on four k-points that include Γ, after a search for lower electronic states. Optical permittivities and Born charges are by perturbation theory, on k-points that our DFT code refines. The ions' harmonic response, the stiffness and the Berry phases are by finite differences on the k-point (¼, ¼, ¼), and in HSE06 on those four points.", "definitions": "Permittivities are relative and at fixed strain, stiffnesses are at fixed field, and piezoelectric constants are the proper ones. All are those of one domain, with no part from moving walls, hopping defects or a change of phase. Axes 1, 2 and 3 are x, y and z, which lie along or near each cell's a, b and c. In the polar phase a is the long axis, and c points along the polarisation as counted from the fluorite structure. The tetragonal phase has a cell like the fluorite's, and its fourfold axis is that of its largest shift, which is usually a. d33f is along c, with the plane across it clamped. A mean is a third of the trace. The effective polar frequency is that at which one vibration with all the Born charges' strength would give the ions' part of the permittivity. The shifts are means along axis 3, for a field or a strain along it, and linearity is tested only there. Coordinations are Hoppe's effective ones.", "known_errors": ["Mean errors of r²SCAN+rVV10 against measurements at room temperature, with marks that were set beforehand: monoclinic and polar fluorites' static permittivity, 17% on 4 values (mark 25%); bulk yttria-stabilised zirconia's static permittivity, 21% on 4 values (mark 20%) and 44% on 1 change with doping, which misses; doped tetragonal and cubic films' static permittivity, 41% on 6 values (mark 25%), which misses; yttria-stabilised zirconia's optical permittivity, 9% on 1 value (mark 10%).", "For HfO2 and its alloys alone, the sizes were off by these amounts: static permittivity −31 to +145% (8 values).", "For ZrO2 and its alloys alone, the sizes were off by these amounts: static permittivity −11 to +27% (6 values); optical permittivity +9% (1 value).", "Laboratories differ by up to about half on these permittivities. Stiffnesses, piezoelectric constants, strained films and uncompensated vacancies weren't checked against measurements.", "Against denser k-meshes, in one or two doped cells, the semilocal permittivities, stiffnesses and e33 moved by 0.2% at most, and the shears' e by under 2%, but the one k-point splits tetragonal HfO2's two equal principal values by up to 6%.", "In 16 polar cells VASP, along our DFT code's patterns of shifts, differed on average by 2.9% in the ions' part of ε33, 3.7% in e33 and 0.6% in C33.", "In 3 doped hafnias, the standard deviation between two or three quasi-random arrangements was 0 to 2% in the monoclinic phase's mean static permittivity, 1 to 5% in the polar one's, 18 to 39% in the tetragonal one's and 7 to 43% in e33.", "In 5 doped zirconias, the standard deviation between two or three quasi-random arrangements was 0 to 1% in the monoclinic phase's mean static permittivity, 1 to 10% in the polar one's, 2 to 7% in the tetragonal one's and 3 to 32% in e33."], "doubts": ["Some of these results are doubtful; see the notes after them."], "phases": {"polar orthorhombic (Pca2₁)": {"not_found": "It distorted past our own limits for counting it as that phase, or changed its variant. It ended 0.38 Å rms from the pure polar phase, with 8 atoms over 0.7 Å from its sites, and 20% of the way to the Pbcn phase."}, "tetragonal (P4₂/nmc)": {"mean_static_permittivity": {"r²SCAN+rVV10": 32.5, "r²SCAN": 32.6, "PBEsol": 36.4, "LDA": 32.2}, "static_permittivity's_principal_values": {"r²SCAN+rVV10": [26.7, 31.1, 39.8], "r²SCAN": [26.3, 33.7, 37.9], "PBEsol": [29.4, 33.3, 46.6], "LDA": [27.7, 29.5, 39.4]}, "mean_optical_permittivity": {"r²SCAN+rVV10": 4.65, "r²SCAN": 4.61, "PBEsol": 5.05, "LDA": 5.06}, "Hill_bulk_and_shear_moduli_GPa": {"r²SCAN+rVV10": [184, 38]}, "gap_eV": {"r²SCAN+rVV10": 4.28, "r²SCAN": 4.25, "PBEsol": 3.78, "LDA": 3.78}, "lattice_constants_A": {"r²SCAN+rVV10": [5.153, 5.205, 5.138], "r²SCAN": [5.163, 5.236, 5.163], "PBEsol": [5.147, 5.194, 5.13], "LDA": [5.104, 5.142, 5.086]}, "share_of_Hf_and_Zr_with_eight_bonds_of_those_that_vacancies_allow": {"r²SCAN+rVV10": 0.5, "r²SCAN": 0.35, "PBEsol": 0.46, "LDA": 0.58}, "no_value": {"HSE06": "It distorted past our own limits for counting it as that phase. It ended 0.44 Å rms from the pure tetragonal phase, with 9 atoms over 0.7 Å from its sites, and 18% of the way to the antipolar phase."}, "what_explains_them_in_r²SCAN+rVV10": {"volume_per_cation_site_A3": 34.45, "density_g_per_cm3": 7.591, "by_element": {"La": {"coordination": 7.4, "bond_A": 2.42, "bader_charge_e": 2.17, "mean_born_charge_e": 4.28, "shift_against_O_pm_per_MV_per_cm": 0.94}, "Hf": {"coordination": 6.1, "bond_A": 2.114, "bader_charge_e": 2.73, "mean_born_charge_e": 5.23, "shift_against_O_pm_per_MV_per_cm": 1.18}, "Zr": {"coordination": 6.1, "bond_A": 2.128, "bader_charge_e": 2.69, "mean_born_charge_e": 5.32, "shift_against_O_pm_per_MV_per_cm": 1.5}, "P": {"coordination": 4.0, "bond_A": 1.562, "bader_charge_e": 3.87, "mean_born_charge_e": 4.09, "shift_against_O_pm_per_MV_per_cm": -0.27}, "O": {"coordination": 2.7, "bond_A": 2.021, "bader_charge_e": -1.38, "mean_born_charge_e": -2.54}}, "largest_shear_stress_that_the_held_shape_leaves_GPa": 1.4, "anions'_mean_tetragonal_shift_along_a_b_c_A": [0.18, 0.28, 0.11], "effective_polar_frequency_per_cm": 241, "ions'_part_of_the_permittivity_33": {"linear": 27.4, "between fields of ±1 MV/cm": 27.5}}}, "monoclinic (P2₁/c)": {"mean_static_permittivity": {"r²SCAN+rVV10": 21.7, "r²SCAN": 22.6, "PBEsol": 22.7, "LDA": 20.7, "HSE06": 22.5}, "static_permittivity's_principal_values": {"r²SCAN+rVV10": [18.3, 20.5, 26.4], "r²SCAN": [18.6, 21.9, 27.3], "PBEsol": [19.2, 21.2, 27.7], "LDA": [17.8, 19.4, 24.9], "HSE06": [18.3, 21.7, 27.4]}, "mean_optical_permittivity": {"r²SCAN+rVV10": 4.47, "r²SCAN": 4.44, "PBEsol": 4.85, "LDA": 4.88, "HSE06": 4.15}, "Hill_bulk_and_shear_moduli_GPa": {"r²SCAN+rVV10": [150, 53]}, "gap_eV": {"r²SCAN+rVV10": 4.11, "r²SCAN": 4.12, "PBEsol": 3.63, "LDA": 3.61, "HSE06": 5.29}, "lattice_constants_A": {"r²SCAN+rVV10": [5.438, 5.163, 5.174], "r²SCAN": [5.471, 5.183, 5.178], "PBEsol": [5.431, 5.166, 5.173], "LDA": [5.37, 5.117, 5.134], "HSE06": [5.474, 5.187, 5.167]}, "what_explains_them_in_r²SCAN+rVV10": {"angles_deg": [90.0, 90.0, 96.6], "volume_per_cation_site_A3": 36.07, "density_g_per_cm3": 7.25, "by_element": {"La": {"coordination": 6.0, "bond_A": 2.344, "bader_charge_e": 2.13, "mean_born_charge_e": 4.24, "shift_against_O_pm_per_MV_per_cm": 0.61}, "Hf": {"coordination": 6.1, "bond_A": 2.112, "bader_charge_e": 2.72, "mean_born_charge_e": 5.16, "shift_against_O_pm_per_MV_per_cm": 0.86}, "Zr": {"coordination": 6.2, "bond_A": 2.132, "bader_charge_e": 2.68, "mean_born_charge_e": 5.22, "shift_against_O_pm_per_MV_per_cm": 0.81}, "P": {"coordination": 4.0, "bond_A": 1.558, "bader_charge_e": 3.85, "mean_born_charge_e": 4.03, "shift_against_O_pm_per_MV_per_cm": -0.06}, "O": {"coordination": 2.7, "bond_A": 2.018, "bader_charge_e": -1.38, "mean_born_charge_e": -2.5}}, "largest_shear_stress_that_the_held_shape_leaves_GPa": 1.3, "effective_polar_frequency_per_cm": 299, "ions'_part_of_the_permittivity_33": {"linear": 17.3, "between fields of ±1 MV/cm": 17.3}}}}, "changes": {"from": "Hf0.5Zr0.5O2, stress-free", "the tetragonal phase's mean static permittivity": {"r²SCAN+rVV10": -27.7, "r²SCAN": -44.7, "PBEsol": -27.0, "LDA": -14.0, "methods_agree_on_the_sign": "yes"}, "the monoclinic phase's mean static permittivity": {"r²SCAN+rVV10": 3.2, "r²SCAN": 3.8, "PBEsol": 3.3, "LDA": 2.2, "HSE06": 4.4, "methods_agree_on_the_sign": "yes"}}, "r²SCAN+rVV10_structure_of_the_tetragonal_phase": {"cell_A": [[10.307, 0.0, 0.0], [0.0, 10.409, 0.0], [0.0, 0.0, 10.276]], "fractional_positions": {"La": "0.0064 0.0005 0.0020; 0.4989 0.2520 0.2504; 0.5008 0.5013 0.5076", "Hf": "0.9877 0.0118 0.5020; 0.9948 0.2502 0.7489; 0.0124 0.5083 0.4925; 0.9931 0.7647 0.2488; 0.2506 0.2472 0.5083; 0.2187 0.7795 0.4881; 0.4994 0.2375 0.7506; 0.4892 0.4829 0.9833; 0.4935 0.7416 0.2440; 0.7467 0.0002 0.7600; 0.7457 0.2463 0.0042; 0.7697 0.2574 0.4899; 0.7640 0.7569 0.0107", "Zr": "0.0030 0.2545 0.2511; 0.9924 0.5019 0.9921; 0.0021 0.7490 0.7503; 0.2625 0.9887 0.2352; 0.2477 0.0033 0.7424; 0.2358 0.2473 0.0115; 0.2404 0.4967 0.7440; 0.2649 0.7340 0.9947; 0.5095 0.9961 0.0004; 0.4848 0.0001 0.5083; 0.7382 0.9952 0.2699; 0.7537 0.4886 0.7517; 0.7438 0.7496 0.5072", "P": "0.2466 0.5036 0.2354; 0.5133 0.7335 0.7707; 0.7637 0.5116 0.2465", "O": "0.1332 0.1185 0.1545; 0.1088 0.1688 0.3999; 0.1117 0.1152 0.6397; 0.1399 0.1452 0.8759; 0.0803 0.3464 0.0864; 0.1456 0.4292 0.3194; 0.1250 0.3767 0.5919; 0.1105 0.3900 0.8462; 0.1724 0.5891 0.1348; 0.0868 0.6652 0.3874; 0.1738 0.6250 0.6127; 0.1016 0.6369 0.8804; 0.1360 0.8425 0.1332; 0.1214 0.9155 0.3737; 0.0945 0.8704 0.6171; 0.1679 0.8718 0.8670; 0.3696 0.1261 0.1079; 0.3647 0.0890 0.3759; 0.3684 0.1403 0.6225; 0.3949 0.0709 0.8545; 0.3300 0.4081 0.1505; 0.3763 0.3441 0.4090; 0.3692 0.3782 0.6651; 0.3872 0.3229 0.9127; 0.4341 0.6435 0.0912; 0.3355 0.5868 0.3230; 0.4311 0.6454 0.6839; 0.3291 0.5676 0.9007; 0.3744 0.8817 0.1048; 0.3641 0.8393 0.3582; 0.3438 0.8941 0.6030; 0.4236 0.8156 0.8597; 0.6331 0.0946 0.1290; 0.6361 0.1464 0.3947; 0.6007 0.0734 0.6523; 0.6263 0.1514 0.8837; 0.6070 0.3583 0.0815; 0.6769 0.4227 0.3323; 0.6289 0.3251 0.6073; 0.6004 0.4058 0.8354; 0.6852 0.5986 0.1510; 0.5933 0.6719 0.3921; 0.6862 0.5892 0.6057; 0.5984 0.6526 0.8703; 0.6233 0.8459 0.1470; 0.6305 0.9049 0.4131; 0.6025 0.8165 0.6816; 0.6660 0.9089 0.9148; 0.8747 0.1658 0.1235; 0.8768 0.1077 0.3627; 0.8694 0.1455 0.6118; 0.8742 0.1229 0.8538; 0.8567 0.4276 0.1620; 0.9176 0.3575 0.4032; 0.8871 0.3921 0.6441; 0.8666 0.3645 0.8991; 0.9292 0.6650 0.0926; 0.8458 0.5999 0.3403; 0.9194 0.6500 0.5992; 0.8498 0.6118 0.8699; 0.8597 0.8892 0.1382; 0.8753 0.8552 0.3825; 0.8420 0.8994 0.6204; 0.8889 0.8523 0.8697"}}, "notes_on_the_results": {"doubts": ["In every method the tetragonal cell has distorted with the cell's own period, and only 35 to 58% of the Hf and Zr that could have eight bonds keep them. That can halve its permittivity."]}, "run_times": ["one phase's search with PET-MAD, and its r²SCAN+rVV10 relaxations in our DFT code, 6 runs (96 atoms): 207 to 1,739 s each on 8 vCPUs (AMD EPYC, Intel Xeon).", "r²SCAN+rVV10 relaxations and responses to fields and strains, for 2 phases, in our DFT code (96 atoms): 5,235 s on 16 vCPUs (AMD EPYC 9755).", "the phases relaxed again in r²SCAN, in our DFT code, with steps from PET-MAD (96 atoms): 234 s on 8 vCPUs (Intel Xeon).", "r²SCAN relaxations and responses to fields and strains, for 2 phases, in our DFT code (96 atoms): 1,962 s on 16 vCPUs (Intel Xeon).", "the phases relaxed again in PBEsol, in our DFT code, with steps from PET-MAD (96 atoms): 202 s on 8 vCPUs (Intel Xeon).", "PBEsol relaxations and responses to fields and strains, for 2 phases, in our DFT code (96 atoms): 1,488 s on 16 vCPUs (Intel Xeon).", "the phases relaxed again in LDA, in our DFT code, with steps from PET-MAD (96 atoms): 227 s on 8 vCPUs (Intel Xeon).", "LDA relaxations and responses to fields and strains, for 2 phases, in our DFT code (96 atoms): 943 s on 16 vCPUs (Intel Xeon).", "HSE06 relaxations and responses to fields and strains, for 2 phases, in our DFT code (96 atoms): 261 s on one H100."]}